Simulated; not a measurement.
{"formula": "ZrFe4Si2", "space_group": "Pnnm", "property": "Bader charges", "method": {"name": "r²SCAN, with Bader's analysis of the density", "program": "our DFT code", "known_error": "In our tests on over 100 crystals, our DFT code's and VASP's mean charges of an element differed by 0.01 e in the median, and by about 0.3 e at most, in perchlorates, where our DFT code's match a calculation with all the electrons."}, "notes": ["Sites are numbered by element in the order of the structure's list, and are given only where an element's atoms differ by 0.05 e or more.", "A Bader charge is not an oxidation state: in a salt it's usually smaller, and in an alloy it also counts how the atoms share the space.", "Our own script averages the atoms' charges, and gives any maximum of the density on a bond between two like atoms of a non-metal or metalloid to those atoms.", "Electrons between the atoms, as in an electride, count as an atom's unless the density has a maximum there.", "The remaining notes are on the crystal's structure and ground state.", "r²SCAN puts the magnetic metals Cr, Fe and Co too low in energy beside many of their compounds, so one that has been made can seem unstable, most of all where that element is among its competing phases.", "r²SCAN can give a metal moments that are too large, or that the real one lacks, and can choose the wrong order."], "values": {"mean_charges_e": {"Zr": 1.64, "Fe": -0.06, "Si": -0.69}, "charges_of_unlike_sites_e": {"Fe1": 0.06, "Fe2": -0.18}, "mean_basin_volumes_Å3": {"Zr": 13.9, "Fe": 12.1, "Si": 15.8}}, "structure": {"cell": {"a": 6.434, "b": 7.383, "c": 3.958}, "sites": [["Zr", "2a", 0, 0, 0], ["Fe", "4g", 0.1445, 0.3772, 0], ["Fe", "4g", 0.4309, 0.1512, 0], ["Si", "4g", 0.2564, 0.6875, 0]], "relaxed_in": "r²SCAN", "starting_structure": "a calculated one from the Materials Project"}, "ground_state": {"method": "r²SCAN", "program": "our DFT code", "energy_above_hull_meV_per_atom": 19, "magnetic_order": "ferromagnetic"}, "notes_on_the_results": {"notes": ["The remaining notes are on the crystal's structure and ground state.", "The crystal's relaxation began in space group P4_2/mnm with 14 atoms in the primitive cell, and didn't keep that symmetry."]}, "run_times": {"this_property": ["Our DFT code, r²SCAN single point with Bader charges (14 atoms, 500 k-points, spin-polarised): 67 s on 16 vCPUs (AMD EPYC)."]}}